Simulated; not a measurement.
{"formula": "MnThSe3", "space_group": "Cmcm", "property": "magnetic ordering temperature, exchange couplings and magnons", "method": {"name": "r²SCAN linear response, with a classical Monte Carlo", "program": "The DFT code and UppASD 6.0.2"}, "notes": ["These values belong to the calculated collinear order, which may well not be the real one, and another order would have others.", "The spins are turned slightly, with all the electrons free to relax, and the energy is mapped on E = −Σ J e·e over pairs of unit vectors, so a positive J favours parallel spins.", "The model leaves out anisotropy, which can hold a collinear order against a small gain.", "The Curie–Weiss temperature is much rougher than an ordering temperature, and can have the wrong sign where couplings compete.", "A coupling's neighbours are the number of such pairs that an atom of its first site has, on average.", "With the same couplings, quantum spins S would have mean-field and Curie–Weiss temperatures (S + 1)/S times as large as these classical ones.", "The values leave out spin–orbit coupling.", "The remaining notes are on the crystal's structure and ground state.", "A non-collinear magnetic order, of which none was calculated, may be lower.", "r²SCAN can choose the wrong magnetic order, or give one to a crystal that really has none."], "caution": "Some of these results are doubtful; see the notes after them.", "structure": {"cell": {"a": 4.056, "b": 12.742, "c": 9.34}, "sites": [["Mn", "4a", 0, 0, 0], ["Th", "4c", 0, 0.2502, 0.25], ["Se", "4c", 0, 0.9177, 0.25], ["Se", "8f", 0, 0.3566, 0.5586]], "relaxed_in": "r²SCAN", "starting_structure": "a measured one from the Crystallography Open Database"}, "values": {"neel_temperature_K": null, "mean_field_temperature_K": null, "curie_weiss_temperature_K": -123, "model_keeps_the_order": false, "magnon_bandwidth_meV": null, "mean_spins_with_what_they_induce_μB": {"Mn": 4.95}, "chief_couplings": [{"pair": "Mn–Mn", "distance_Å": 4.06, "neighbours": 2, "spins": "opposed", "J_meV": -3.49}, {"pair": "Mn–Mn", "distance_Å": 4.67, "neighbours": 2, "spins": "opposed", "J_meV": -7.99}, {"pair": "Mn–Mn", "distance_Å": 6.19, "neighbours": 4, "spins": "parallel", "J_meV": -0.69}, {"pair": "Mn–Mn", "distance_Å": 6.69, "neighbours": 4, "spins": "half opposed", "J_meV": 0.21}, {"pair": "Mn–Mn", "distance_Å": 8.16, "neighbours": 8, "spins": "half opposed", "J_meV": -0.44}, {"pair": "Mn–Mn", "distance_Å": 8.81, "neighbours": 4, "spins": "half opposed", "J_meV": -0.71}]}, "ground_state": {"method": "r²SCAN", "program": "dft", "energy_above_hull_meV_per_atom": 6, "magnetic_order": "antiferromagnetic"}, "notes_on_the_results": {"notes": ["In this calculation it is an insulator.", "All of one atom's couplings add up to: Mn +20.5 meV. In such a sum each counts as positive where it favours this order. The model fades them out between 7 and 14 Å, and each sum is of the faded ones, though the chief couplings are given whole. In the model, parallel spins lie 26 meV per spin above this order, with the structure held.", "Cooled in UppASD, the model ends in a spiral or canted state, 0.71 meV per spin below this order. That gain is 6.4% of the cooled state's energy. In that state the Mn–Mn pairs at 8.16 Å that are parallel in this order have a mean cosine of −0.31, and the Mn–Mn pairs at 8.81 Å that are parallel in this order have a mean cosine of −0.81.", "In a classical Monte Carlo (UppASD) the cooled state orders at 45 K, against 85 K in mean field. Since that state isn't the collinear order that was calculated, neither of its temperatures is given as a value. Couplings from small turns may not hold so far from the calculated order, so they suggest only that turning some spins would lower it.", "The response is on a k-mesh of 40 points, with a smearing of 0.05 eV.", "For Cr, Mn, Fe and Ni, r²SCAN's couplings are usually too strong (judging by Alaei et al., arXiv:2504.15764). Classical spins order too low, which partly hides that in the temperature.", "The remaining notes are on the crystal's structure and ground state.", "Without a U, the gap in r²SCAN of a compound with moments on an open d shell can be several times too narrow."]}, "run_times": {"this_property": ["r²SCAN single point (20 atoms, 36 k-points, spin-polarised, light settings): 13 s on 16 vCPUs (AMD EPYC).", "r²SCAN single point with exchange couplings (20 atoms, 40 k-points, spin-polarised): 4.7 min on 16 vCPUs (Intel Xeon).", "UppASD, classical Heisenberg Monte Carlo temperature scan with the model's ground state (4 spins and 184 couplings per cell, supercells of some thousands of spins): 2.0 min on 2 vCPUs (AMD EPYC).", "Together these used 83 vCPU-minutes."]}}